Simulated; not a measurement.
{"formula": "MgPd6Pt5", "space_group": "Cmmm", "property": "plasma frequency and Fermi velocity", "method": {"name": "r²SCAN", "program": "The DFT code and BoltzTraP2 26.3.1", "known_error": "In our tests on 28 metals, its plasma frequencies missed the measured ones by 13% in the median and were mostly too high, most of all in the magnets Fe and FeSn, at 1.7 and 2.6 times the measured."}, "notes": ["BoltzTraP2 interpolated the bands from 10080 irreducible k-points. The sums over the Fermi surface are at 300 K, without spin–orbit coupling. The plasma frequency is Drude's, unscreened. All electrons are taken to have one mean free path λ, which isn't calculated. Correlations that make electrons heavier are left out."], "values": {"plasma_frequency_eV": 4.53, "rms_fermi_velocity_1e5_m_per_s": 3.2, "resistivity_times_mean_free_path_1e-16_ohm_m2": 9.36, "lowest_plasma_frequency_eV": 4.05, "highest_plasma_frequency_eV": 4.91, "resistivity_times_mean_free_path_along_best_axis_1e-16_ohm_m2": 8.19, "resistivity_times_mean_free_path_along_worst_axis_1e-16_ohm_m2": 10.4}, "structure": {"cell": {"a": 3.943, "b": 11.771, "c": 7.793}, "sites": [["Mg", "2a", 0, 0, 0], ["Pd", "4l", 0, 0.5, 0.2455], ["Pd", "8n", 0, 0.1672, 0.2469], ["Pt", "2d", 0, 0, 0.5], ["Pt", "4i", 0, 0.3355, 0], ["Pt", "4j", 0, 0.3363, 0.5]], "relaxed_in": "r²SCAN", "starting_structure": "a calculated one from the Alexandria database"}, "ground_state": {"method": "r²SCAN", "program": "dft", "energy_above_hull_meV_per_atom": 31, "magnetic_order": "none"}, "notes_on_the_results": {"notes": ["The plasma frequency is 4.91 eV along a, 4.59 along b and 4.05 along c, with a root mean square of 4.53. On their own k-mesh, these sums have 1.16 states per eV and atom at the Fermi level.", "The resistivity times λ is 8.19 × 10⁻¹⁶ Ω m² along a, 9.82 along b and 10.4 along c, with a harmonic mean of 9.36."]}, "run_times": {"this_property": ["r²SCAN single point with band energies, 28 runs (12 atoms, 240 k-points): from 16 s (bands at 81 k-points) to 68 s (bands at 509 k-points) on 16 vCPUs, summing to 19 min.", "BoltzTraP2, band interpolation and Boltzmann transport, 4 runs (12 atoms): from 6 s (13 bands, 204 irreducible k-points) to 28 s (13 bands, 1,326 irreducible k-points) on 4 vCPUs (Intel Xeon), summing to 56 s.", "BoltzTraP2, band interpolation and Boltzmann transport, 2 runs (12 atoms, 13 bands): 34 s (3,474 irreducible k-points) and 7.0 min (10,080 irreducible k-points) on 32 vCPUs (AMD EPYC).", "Together these used 9.3 vCPU-hours."]}}